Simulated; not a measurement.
{"formula": "Rb2GaNpCl6", "space_group": "P-1", "property": "relaxed structure and formation energy", "method": {"name": "r²SCAN+rVV10", "program": "dft", "known_error": "On compounds of Pa to Cm in our tests, with or without rVV10, it missed over 50 measured formation enthalpies by 0.07 to 0.08 eV per atom and 147 volumes by 2.2% on average."}, "notes": ["A learned potential took the relaxation's first steps, and DFT finished it. No distortion of lower symmetry was looked for, except any that an order of spins or orbitals brings, so the crystal may be unstable against one.", "The values with spin–orbit coupling rest on a further run, with no atom moved and the spins started along c. All the others leave it out. With Pa to Cm we haven't tested the coupling's effect on the formation energy against measurement, and it can differ much between functionals and between programs.", "The hull is built from a list of measured and predicted phases of these elements, in the same method. Most of those were relaxed by a learned potential and then loosely by DFT, which in a few left the potential's cell as it was.", "In our tests the cohesive energies of Th to Cm missed by up to 1 eV per atom.", "A label such as Cl1 counts that element's sites, in the structure's order.", "The formation energy is relative to bcc Rb, α-Ga, α-Np and Cl₂ molecules.", "Our list of phases has no other structure of this formula, so none was compared.", "A partly filled 5f shell has several states in r²SCAN, and a calculation can end in one that is up to 0.1 eV per atom above the lowest, with another gap and another ranking of the magnetic orders.", "The moments on neptunium are the spins alone, without the orbital moment, which opposes the spin and is usually as large or larger. The real moments on neptunium, and their order, may be quite different, or they may vanish.", "Neptunium has no stable isotope, so this crystal is radioactive.", "With spin–orbit coupling a gap in r²SCAN+rVV10 is usually too narrow, so it needn't be nearer the real one than the gap without.", "r²SCAN+rVV10 can choose the wrong magnetic order, or give one to a crystal that really has none."], "caution": "Some of these results are doubtful; see the notes after them.", "structure": {"cell": {"a": 7.904, "b": 7.651, "c": 7.351, "alpha": 116.91, "beta": 90.72, "gamma": 120.77}, "sites": [["Rb", "2i", 0.269, 0.4924, 0.7457], ["Ga", "1a", 0, 0, 0], ["Np", "1f", 0.5, 0, 0.5], ["Cl", "2i", 0.1739, 0.9616, 0.6465], ["Cl", "2i", 0.3097, 0.9549, 0.1542], ["Cl", "2i", 0.3151, 0.5149, 0.2812]], "relaxed_in": "r²SCAN+rVV10", "before_relaxation": {"source": "a calculated one from the Alexandria database", "space_group": "P-1", "cell": {"a": 7.77, "b": 7.784, "c": 7.903, "alpha": 118.84, "beta": 90.6, "gamma": 119.62}, "sites": [["Rb", "2i", 0.2562, 0.4899, 0.7311], ["Ga", "1a", 0, 0, 0], ["Np", "1f", 0.5, 0, 0.5], ["Cl", "2i", 0.1948, 0.9932, 0.6723], ["Cl", "2i", 0.2813, 0.9117, 0.1613], ["Cl", "2i", 0.3089, 0.5203, 0.3155]]}}, "values": {"formation_energy_eV_per_atom": -2.055, "energy_above_hull_meV_per_atom": 116, "cohesive_energy_eV_per_atom": 3.8, "band_gap_eV": 1.77, "gap_is_direct": false, "least_direct_gap_eV": 1.81, "density_g_per_cm3": 3.55, "volume_Å3_per_atom": 32.28, "magnetic_order": "ferromagnetic", "kind_of_order_is_decided_in_this_method": false, "net_moment_μB_per_formula_unit": 4.0, "formation_energy_with_spin_orbit_eV_per_atom": -2.031, "band_gap_with_spin_orbit_eV": 1.64, "dimensions_of_bonding": 3, "is_polar": false, "nearest_neighbours_Å": {"Np–Cl": 2.72, "Ga–Cl": 2.91, "Rb–Cl": 3.29}, "neighbours": {"Rb": "7 Cl at 3.29 to 3.87 Å [2 more Cl at 4.37 to 4.42 Å]", "Ga": "6 Cl (2 at 2.91 and 4 at 2.92 Å) [GaCl₆ octahedron, angles 84 to 96°]", "Np": "6 Cl (2 at 2.72, 2 at 2.73 and 2 at 2.74 Å) [NpCl₆ octahedron, angles 87 to 93°]", "Cl1": "1 Np at 2.73 Å, 1 Ga at 2.92 Å and 2 Rb at 3.30 and 3.43 Å", "Cl2": "1 Np at 2.72 Å, 1 Ga at 2.92 Å and 2 Rb at 3.29 and 3.50 Å", "Cl3": "1 Np at 2.74 Å, 1 Ga at 2.91 Å and 3 Rb (1 at 3.32, 1 at 3.51 and 1 at 3.87 Å)"}, "lowest_mixture_of_other_formulas": [{"formula": "Rb2NpCl5", "space_group": "Pnma", "share_of_atoms": 0.6, "formation_energy_eV_per_atom": -2.46, "structure_is_by_analogy": true}, {"formula": "RbGaCl3", "space_group": "P-1", "share_of_atoms": 0.25, "formation_energy_eV_per_atom": -1.769, "structure_is_by_analogy": true}, {"formula": "NpCl3", "space_group": "P6_3/m", "share_of_atoms": 0.1, "formation_energy_eV_per_atom": -2.533, "structure_is_from": "the Materials Project"}, {"formula": "Ga", "share_of_atoms": 0.05}], "energy_above_that_mixture_meV_per_atom": 116}, "notes_on_the_results": {"notes": ["Through its 6 Cl, Ga shares corners with 6 Np. Through its 6 Cl, Np shares corners with 6 Ga. That count leaves out Rb.", "The magnetic order is undecided, since the lowest states are too close to rank with confidence.", "The band gap is indirect, from the zone-boundary point k = (0.5, −0.5, 0) to the zone-boundary point k = (0.5, −0.5, 0.5). Both edges of the gap belong to the majority spin. The least direct gap within one spin lies at the zone-boundary point k = (0.5, −0.5, 0). r²SCAN puts the filled 5f levels of neptunium too high and the empty ones too low, so the real gap may be much wider than r²SCAN's, as it was by 1.5 to 2 eV in our tests of three dioxides. Here k is in the reciprocal axes of the conventional cell."]}, "run_times": {"relaxation_and_ground_state": ["The learned potential PET-OMat, first guess at the structure, which DFT may not use (10 atoms): 9 s on 4 vCPUs (Intel Xeon).", "r²SCAN+rVV10 single point, 2 runs (10 atoms, 3×3×3 k-mesh, spin-polarised): 62 s (light settings) and 2.7 min on 4 vCPUs (Intel Xeon).", "r²SCAN+rVV10 single point, 22 runs (spin-polarised, light settings): from 12 s (10 atoms, 36 k-points) to 62 s (40 atoms, 9 k-points) on 16 vCPUs, summing to 10 min.", "r²SCAN+rVV10 relaxation, 6 runs (spin-polarised): from 91 s (10 atoms, 3×3×3 k-mesh, 2 steps) to 17 min (20 atoms, 18 k-points, 21 steps) on 16 vCPUs (Intel Xeon), summing to 35 min.", "r²SCAN+rVV10 relaxation (20 atoms, 64 k-points, spin-polarised, 2 steps): 8.9 min on 32 vCPUs (Intel Xeon).", "r²SCAN+rVV10 relaxation, with its SCF unconverged (20 atoms, 64 k-points, spin-polarised): 3.7 min on 16 vCPUs (AMD EPYC).", "r²SCAN+rVV10 single point with band energies, 3 runs (10 atoms, spin-polarised): from 39 s (3×3×3 k-mesh, bands at 15 k-points) to 92 s (5×5×5 k-mesh, bands at 45 k-points) on 16 vCPUs (Intel Xeon), summing to 3.3 min.", "r²SCAN+rVV10+SOC single point with band energies, 2 runs (10 atoms, 3×3×3 k-mesh): 7.2 min (bands at 15 k-points) and 17 min (with a search for the band edges over many further k-points) on 16 vCPUs.", "Together these used 25 vCPU-hours."]}}